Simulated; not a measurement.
{"formula": "Sr2CaSnO", "space_group": "P4/mmm", "property": "plasma frequency and Fermi velocity", "method": {"name": "r²SCAN+rVV10", "program": "The DFT code and BoltzTraP2 26.3.1", "known_error": "In our tests on 28 metals, its plasma frequencies missed the measured ones by 13% in the median and were mostly too high, most of all in the magnets Fe and FeSn, at 1.7 and 2.6 times the measured."}, "caution": "Some of these results are doubtful; see the notes after them.", "structure": {"cell": {"a": 5.086, "c": 4.895}, "sites": [["Sr", "2e", 0, 0.5, 0.5], ["Ca", "1a", 0, 0, 0], ["Sn", "1c", 0.5, 0.5, 0], ["O", "1b", 0, 0, 0.5]], "relaxed_in": "r²SCAN+rVV10", "starting_structure": "a calculated one from the Alexandria database"}, "values": {"plasma_frequency_eV": null, "rms_fermi_velocity_1e5_m_per_s": null, "resistivity_times_mean_free_path_1e-16_ohm_m2": null}, "ground_state": {"method": "r²SCAN+rVV10", "program": "dft", "energy_above_hull_meV_per_atom": 23, "magnetic_order": "none"}, "notes_on_the_results": {"notes": ["BoltzTraP2 interpolated the bands from 14124 irreducible k-points. The sums over the Fermi surface are at 300 K, without spin–orbit coupling. The plasma frequency is Drude's, unscreened. All electrons are taken to have one mean free path λ, which isn't calculated. Correlations that make electrons heavier are left out. The figures below failed a check, so they are only a guide, and aren't given as values.", "The plasma frequency is 0.31 eV in the ab plane and 0.56 along c, with a root mean square of 0.41. The root-mean-square velocity is 5.20 × 10⁵ m/s. On their own k-mesh, these sums have 0.006 states per eV and atom at the Fermi level.", "The resistivity times λ is 2300 × 10⁻¹⁶ Ω m² in the ab plane and 987 along c, with a harmonic mean of 1600. A product of over 999 isn't given as a value, since it is only rough, and the k-mesh's noise can make it far too low.", "With under 0.02 states per eV and atom at the Fermi level the sums are unsure, since the k-meshes may miss or misjudge such small pockets of carriers.", "The remaining notes are on the crystal's structure and ground state.", "The ground state's bands, in r²SCAN+rVV10, touch or overlap only slightly, and that functional can close a real gap."]}, "run_times": {"this_property": ["r²SCAN+rVV10 single point with band energies, 2 runs (5 atoms, 180 k-points): 7 s (bands at 70 k-points) and 10 s (bands at 165 k-points) on 4 vCPUs (AMD EPYC).", "r²SCAN+rVV10 single point with band energies, 15 runs (5 atoms, 180 k-points): from 6 s (bands at 320 k-points) to 27 s (bands at 3,531 k-points) on 16 vCPUs (AMD EPYC), summing to 3.4 min.", "BoltzTraP2, band interpolation and Boltzmann transport, 5 runs (5 atoms, 5 bands): from 2 s (165 irreducible k-points) to 53 s (2,548 irreducible k-points) on 4 vCPUs (AMD EPYC), summing to 72 s.", "BoltzTraP2, band interpolation and Boltzmann transport, 2 runs (5 atoms, 5 bands): 3.9 min (6,859 irreducible k-points) and 18 min (14,124 irreducible k-points) on 32 vCPUs (AMD EPYC).", "Together these used 13 vCPU-hours."]}}